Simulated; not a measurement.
{"formula": "SrSnSe3", "space_group": "Pnma", "property": "spin–orbit splittings at the band edges", "method": {"name": "r²SCAN with spin–orbit coupling", "program": "dft", "known_error": "In our tests on 11 semiconductors with no atom heavier than tellurium, r²SCAN's split-off energies were typically 5% under the measured ones (in Carrier and Wei, arXiv:cond-mat/0403409), while its gaps are usually too narrow, and its spin splittings have had only one test against measurement (Sakano et al., arXiv:1205.3005)."}, "notes": ["The bands, and so the gap, were made self-consistent with spin–orbit coupling, with no atom moved.", "The crystal has an inversion, which with time reversal keeps every level twofold, so no band's spins are split.", "Coordinates of k are in the reciprocal axes of the conventional cell."], "caution": "The crystal's structure or ground state is in some doubt; see the notes after the results.", "values": {"r²SCAN_gap_without_the_coupling_eV": 0.38, "r²SCAN_gap_with_the_coupling_eV": 0.38, "valence_top_at": "near k = (0, 0.2, 0)", "conduction_bottom_at": "near k = (0.21, 0, 0)", "valence_spin_splitting_meV": 0, "valence_spin_splitting_coefficient_α_eV_Å": 0, "conduction_spin_splitting_meV": 0, "conduction_spin_splitting_coefficient_α_eV_Å": 0}, "structure": {"cell": {"a": 8.562, "b": 4.06, "c": 14.845}, "sites": [["Sr", "4c", 0.0824, 0.25, 0.1768], ["Sn", "4c", 0.3275, 0.25, 0.9397], ["Se", "4c", 0.1958, 0.25, 0.7816], ["Se", "4c", 0.3545, 0.25, 0.503], ["Se", "4c", 0.4697, 0.25, 0.1075]], "relaxed_in": "r²SCAN+rVV10", "starting_structure": "a guess, made by putting other elements into another crystal's structure, and relaxing or resizing it with learned potentials"}, "ground_state": {"method": "r²SCAN+rVV10", "program": "dft", "energy_above_hull_meV_per_atom": 2, "magnetic_order": "none"}, "notes_on_the_results": {"notes": ["Without the coupling, neither edge is a threefold level that lies clear of the other bands, so no split-off energy is given.", "The remaining notes are on the crystal's structure and ground state.", "In r²SCAN+rVV10, a gap as narrow as this crystal's is often half the real one, or less."]}, "run_times": {"this_property": ["r²SCAN single point, 2 runs (20 atoms): 16 s (16 k-points) and 40 s (84 k-points) on 4 vCPUs (AMD EPYC).", "r²SCAN single point with band energies, 3 runs (20 atoms, 48 k-points): from 16 s (bands at 18 k-points) to 30 s (bands at 83 k-points) on 16 vCPUs (AMD EPYC), summing to 65 s.", "r²SCAN+SOC single point with band energies (20 atoms, 36 k-points, with a search for the band edges over many further k-points): 34 s on 16 vCPUs (AMD EPYC).", "Together these used 30 vCPU-minutes."]}}